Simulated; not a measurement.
{"formula": "Cr2N", "space_group": "Pbcn", "property": "magnetic moments under pressure", "method": {"name": "r²SCAN, from cells of slightly less and more volume with the shape and atoms relaxed, at 0 K", "program": "dft", "known_error": "In our tests of r²SCAN on three strongly magnetic metals, the net moment's fall with pressure was within 12% of the measured one in two of them, but three times too small in YFe₂, and in 29 crystals whose d ln m/d ln V was 1 or more, another meta-GGA found no magnetic order in half, and typically differed by a factor of two in the rest."}, "notes": ["r²SCAN can give V, Cr or Mn moments that are too large, or that the real metal lacks, and may then make it far too soft. In one test, on ten metals in which a third or more of the atoms were of those elements and had at least 1 μB, three bulk moduli were 24 to 43% below the measured ones, and the rest within 18%.", "The remaining notes are on the crystal's structure and ground state.", "r²SCAN can give a metal moments that are too large, or that the real one lacks, and can choose the wrong order.", "r²SCAN puts the magnetic metals Cr, Fe and Co too low in energy beside many of their compounds, so this crystal's energy above the hull may be too high."], "caution": "The crystal's structure or ground state is in some doubt; see the notes after the results.", "structure": {"cell": {"a": 4.529, "b": 5.608, "c": 4.928}, "sites": [["Cr", "8d", 0.2396, 0.1234, 0.0763], ["N", "4c", 0, 0.3738, 0.25]], "relaxed_in": "r²SCAN", "starting_structure": "a calculated one from the Alexandria database"}, "values": {"log_moment_slope_with_log_volume": 1.67, "hydrostatic_bulk_modulus_GPa": 158}, "measured": ["Measured on Cr2N (P-31m): bulk modulus 275 GPa (powder, synchrotron X-ray diffraction in a diamond anvil cell).", "Measured on Cr2N (P-31m): bulk modulus 275 GPa."], "ground_state": {"method": "r²SCAN", "program": "dft", "energy_above_hull_meV_per_atom": 127, "magnetic_order": "antiferromagnetic"}, "notes_on_the_results": {"notes": ["With 2% less and more volume (steps of 0.02 in ln V), and the shape and atoms relaxed, in the same magnetic order, the pressure changes by +3.33 and −2.99 GPa, which is a bulk modulus of 158 GPa. Each 1% of volume changes a by 0.30%, b by 0.37% and c by 0.33%.", "The integral of the spin density's size, which is 1.80 μB per atom, changes by −3.38% when squeezed and by +3.30% when stretched, so d ln m/d ln V is 1.67.", "The remaining notes are on the crystal's structure and ground state.", "The ground state's bands, in r²SCAN, touch or overlap only slightly, and that functional can close a real gap."]}, "run_times": {"this_property": ["r²SCAN relaxation in a fixed cell, 6 runs (12 atoms, 672 k-points, spin-polarised): from 22 s (1 step) to 50 s (4 steps) on 16 vCPUs, summing to 4.0 min."]}}